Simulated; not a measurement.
{"formula": "YRh4CuSn2", "space_group": "R-3m", "property": "Mössbauer parameters", "of": {"nucleus": "119Sn"}, "method": {"name": "r²SCAN", "program": "dft", "known_error": "In our tests its isomer shifts missed 27 measured ones by 0.12 mm/s on average, and its splittings were typically a quarter off, and too large for tin(II)."}, "notes": ["The parameters are for atoms at rest. Velocities are for the γ ray of 23.87 keV. The splitting has the sign of eQVzz, for the excited level's tabulated quadrupole moment Q of −132 mb (Stone, IAEA, INDC(NDS)-0833, 2021).", "The isomer shift is against CaSnO₃ or SnO₂, from the density at the nucleus by a straight line that is fitted to the measured shifts of 27 sites. How well it ranks similar crystals hasn't been tested.", "Spin–orbit coupling is left out, which can move the gradients at and beside Sn. In our tests it moved some heavy elements' by next to nothing, and Bi's in Bi₂Se₃ by over half."], "structure": {"cell": {"a": 4.475, "c": 22.662}, "sites": [["Y", "3a", 0, 0, 0], ["Rh", "6c", 0, 0, 0.1271], ["Rh", "6c", 0, 0, 0.386], ["Cu", "3b", 0, 0, 0.5], ["Sn", "6c", 0, 0, 0.2444]], "relaxed_in": "r²SCAN", "starting_structure": "a calculated one from the Alexandria database"}, "values": {"sites": {"Sn": {"isomer_shift_mm_per_s": 1.41, "quadrupole_splitting_mm_per_s": -0.58, "Vzz_1e21_V_per_m2": 6.95, "asymmetry": 0, "Vzz_axis": "along c (towards a neighbouring Rh)"}}}, "ground_state": {"method": "r²SCAN", "program": "dft", "energy_above_hull_meV_per_atom": 22, "magnetic_order": "none"}, "notes_on_the_results": {"notes": ["By Löwdin's projections, Sn's valence shell holds 1.30 s and 2.79 p electrons, of which the p orbital along the axis of Vzz holds 0.90 electrons, and the two across it 0.94 each on average. These counts move charge from anions to cations, so they compare only between sites with like neighbours, and to about 0.03 electron. In our tests an imbalance of under 0.2 electron followed the gradient poorly. In a few test crystals an s electron was worth about +3.6 mm/s of shift, and a p electron −0.4."]}, "run_times": {"this_property": ["r²SCAN single point with electric field gradients (8 atoms, 2,916 k-points): 16 s on 16 vCPUs (AMD EPYC).", "r²SCAN single point with electric field gradients (8 atoms, 1,372 k-points): 26 s on 4 vCPUs (AMD EPYC).", "r²SCAN single point (8 atoms, 864 k-points): 23 s on 4 vCPUs (AMD EPYC).", "Together these used 7.5 vCPU-minutes."]}}